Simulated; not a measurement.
{"formula": "Bi2RhS4Cl", "space_group": "C2/m", "property": "relaxed structure and formation energy", "method": {"name": "r²SCAN+rVV10", "program": "dft", "known_error": "On layered crystals in our tests, it missed measured formation enthalpies by 0.08 eV per atom and volumes by 1.9% on average. Its competing phases and elements may have used any of our builds. Put on one zero, their energies agreed within 0.13 meV per atom in nine of ten, but about one magnetic run in fifty ended in another state."}, "notes": ["The values with spin–orbit coupling rest on a further run, with no atom moved. All the others leave it out. In our tests on four compounds of Pb, formation energies lay 0.12 eV per atom below measured enthalpies on average without the coupling, and 0.03 below with it.", "The hull is built from a list of measured and predicted phases of these elements, in the same method. Most of those were relaxed by a learned potential and then loosely by DFT, which in a few left the potential's cell as it was.", "In our tests the cohesive energies of 22 transition metals missed by 0.4 eV per atom on average, and a compound carries its elements' errors in proportion.", "Without spin–orbit coupling, which lowers free atoms of Tl, Pb, Bi and Po, the cohesive energy is too high.", "A label such as S1 counts that element's sites, in the structure's order.", "Our list of phases has no other structure of this formula, so none was compared."], "caution": "Some of these results are doubtful; see the notes after them.", "values": {"formation_energy_eV_per_atom": -0.619, "energy_above_hull_meV_per_atom": 36, "cohesive_energy_eV_per_atom": 3.69, "band_gap_eV": 0.65, "gap_is_direct": false, "least_direct_gap_eV": 1.1, "density_g_per_cm3": 6.42, "volume_Å3_per_atom": 22.14, "magnetic_order": "none", "formation_energy_with_spin_orbit_eV_per_atom": -0.551, "band_gap_with_spin_orbit_eV": 0.59, "least_direct_gap_with_spin_orbit_eV": 1.02, "dimensions_of_bonding": 2, "is_polar": false, "nearest_neighbours_Å": {"Rh–S": 2.41, "Bi–S": 2.65, "Bi–Cl": 3.02}, "neighbours": {"Bi": "5 S (2 at 2.65, 1 at 2.68 and 2 at 3.12 Å) and 2 Cl at 3.02 Å", "Rh": "6 S (2 at 2.41 and 4 at 2.42 Å) [RhS₆ octahedron, angles 78 to 102°]", "S1": "1 Rh at 2.41 Å and 2 Bi at 2.65 Å", "S2": "2 Rh at 2.42 Å (102° apart) and 3 Bi (1 at 2.68 and 2 at 3.12 Å)", "Cl": "4 Bi at 3.02 Å"}, "shortest_distances_of_other_pairs_Å": {"Bi–Bi": 3.77, "Rh–Rh": 3.77, "Bi–Rh": 3.8}, "lowest_mixture_of_other_formulas": [{"formula": "BiSCl", "space_group": "Pnma", "share_of_atoms": 0.375, "formation_energy_eV_per_atom": -0.831, "structure_is_from": "the Materials Project"}, {"formula": "Bi2S3", "space_group": "Pnma", "share_of_atoms": 0.312, "formation_energy_eV_per_atom": -0.454, "structure_is_from": "the Materials Project"}, {"formula": "Rh2S3", "space_group": "Pbcn", "share_of_atoms": 0.312, "formation_energy_eV_per_atom": -0.647, "structure_is_from": "the Materials Project"}], "energy_above_that_mixture_meV_per_atom": 36}, "structure": {"cell": {"a": 11.583, "b": 3.766, "c": 8.978, "beta": 115.24}, "sites": [["Bi", "4i", 0.1945, 0, 0.7407], ["Rh", "2a", 0, 0, 0], ["S", "4i", 0.1542, 0, 0.2841], ["S", "4i", 0.3871, 0, 0.0436], ["Cl", "2d", 0, 0.5, 0.5]], "relaxed_in": "r²SCAN+rVV10", "before_relaxation": {"source": "a calculated one, made by putting other elements into a structure from the Materials Project or the Crystallography Open Database and relaxing it with the learned potential PET-OMat", "space_group": "C2/m", "cell": {"a": 11.6, "b": 3.743, "c": 9.988, "beta": 117}, "sites": [["Bi", "4i", 0.1846, 0, 0.7557], ["Rh", "2a", 0, 0, 0], ["S", "4i", 0.1584, 0, 0.2588], ["S", "4i", 0.3854, 0, 0.0378], ["Cl", "2d", 0, 0.5, 0.5]]}}, "notes_on_the_results": {"notes": ["DFT reaches this structure both by itself and after a learned potential has taken the relaxation's first steps. No distortion of lower symmetry was looked for, except any that an order of spins or orbitals brings, so the crystal may be unstable against one.", "With a gap as narrow as this crystal's, r²SCAN+rVV10 can put the wrong valley lowest, as it does in Ge.", "Through its 5 S and 2 Cl, Bi shares faces with 2 Bi, edges with 3 Bi and 3 Rh, and corners with 2 Bi and 2 Rh. Through its 6 S, Rh shares edges with 6 Bi and 2 Rh, and corners with 4 Bi.", "The strongest bonds, judged by their lengths, form layers, and the shortest contact between those is Bi–S at 3.12 Å.", "The formation energy is relative to rhombohedral Bi, fcc Rh, orthorhombic S₈ and Cl₂ molecules.", "No moments survive from a start with parallel spins.", "The band gap is indirect, from the zone-boundary point k = (1, 0, −0.5) to Γ. The least direct gap lies at Γ. Here k is in the reciprocal axes of the conventional cell.", "In our tests on compounds of Rh, Ir, Pd, Pt or Au with oxygen or a halogen, so narrow a gap in r²SCAN+rVV10 was typically 45 to 65% narrower than HSE06's, which may itself be too wide."]}, "run_times": {"relaxation_and_ground_state": ["r²SCAN+rVV10 single point, 5 runs (8 atoms): from 15 s (54 k-points, spin-polarised) to 21 s (240 k-points) on 4 vCPUs (Intel Xeon), summing to 84 s.", "r²SCAN+rVV10 relaxation, 2 runs (8 atoms): 13 s (108 k-points, 11 steps) and 17 s (240 k-points, 9 steps) on 16 vCPUs (Intel Xeon).", "r²SCAN+rVV10 relaxation, 3 runs (8 atoms): from 9 s (54 k-points, 2 steps) to 21 s (48 k-points, 9 steps) on 4 vCPUs (Intel Xeon), summing to 44 s.", "r²SCAN+rVV10 single point with band energies (8 atoms, 135 k-points, bands at 233 k-points): 11 s on 16 vCPUs (Intel Xeon).", "r²SCAN+rVV10 single point with band energies (8 atoms, 135 k-points, bands at 20 k-points): 24 s on 4 vCPUs (Intel Xeon).", "r²SCAN+rVV10+SOC single point with band energies (8 atoms, 81 k-points, bands at 12 k-points): 10 s on 16 vCPUs (Intel Xeon).", "Together these used 24 vCPU-minutes."]}}